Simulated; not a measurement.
{"formula": "CrVSe4", "space_group": "P2/m", "property": "one free layer's structure and bands, and the energy to peel it off the crystal", "method": {"name": "r²SCAN+rVV10", "program": "dft", "known_error": "Layers with moments or a Hubbard U are all but untested against measurement, and in our tests of r²SCAN+rVV10 on others its exfoliation energies lay within the wide scatter of measurements for three crystals and 35% under the one measurement for a fourth, and of gapless layers only graphene has been compared, whose work function it put 0.3 eV too low."}, "notes": ["The layer's values leave out spin–orbit coupling.", "The free layer keeps the order of spins that it has within the crystal, and no other was tried.", "r²SCAN can give a metal moments that the real one lacks, so the layer's may be false, and so may the bands that it has with them.", "The crystal's spins or orbitals distort it. The bulk structure given here averages that out, but the layer keeps it, and its strain and contacts are counted from the distorted crystal.", "The shortest contact between the crystal's layers is Se–Se.", "The layer was relaxed with about 14 Å of vacuum between its images, keeping its symmetry, and wasn't tested for distortions or unstable vibrations. Its cell is converged to about 0.3% by its stress, with any steps made between relaxations in fixed cells.", "The space group and the ground state are the bulk crystal's, as are the sizes of the errors in the later notes, though their warnings about the method hold for the layer too.", "The remaining notes are on the crystal's structure and ground state.", "r²SCAN+rVV10 can give a metal moments that are too large, or that the real one lacks, and can choose the wrong order."], "caution": "Some of these results are doubtful; see the notes after them.", "values": {"exfoliation_energy_meV_per_Å2": 21.1, "exfoliation_energy_meV_per_atom": 69, "exfoliation_energy_from_a_better_stacking_meV_per_Å2": 21.8, "layer_band_gap_eV": 0.0, "layer_work_function_eV": 5.65, "layer_magnetic_order": "antiferromagnetic", "layer_thickness_between_outermost_nuclei_Å": 3.09, "layer_strain_when_freed_percent": {"least": -0.2, "greatest": -0.1}, "layer_spacing_in_the_crystal_Å": 6.34, "shortest_contact_between_layers_Å": 3.78}, "structure": {"free_layer": {"layer_group_in_its_standard_setting": "p-1", "cell": {"a": 6.718, "b": 6.728, "gamma": 119.33}, "columns": ["element", "x", "y", "height_Å", "moment_within_its_sphere_μB"], "atoms": [["Cr", 0.0, 0.0, 0.0, 2.54], ["Cr", 0.5, 0.0, 0.0, -2.54], ["V", 0.0, 0.5, 0.0, -0.9], ["V", 0.5, 0.5, 0.0, 0.9], ["Se", 0.1672, 0.8315, -1.546, 0.04], ["Se", 0.1684, 0.3309, -1.546, -0.02], ["Se", 0.6672, 0.8315, -1.546, -0.04], ["Se", 0.6684, 0.3309, -1.546, 0.02], ["Se", 0.3316, 0.6691, 1.546, 0.02], ["Se", 0.3328, 0.1685, 1.546, -0.04], ["Se", 0.8316, 0.6691, 1.546, -0.02], ["Se", 0.8328, 0.1685, 1.546, 0.04]], "relaxed_in": "r²SCAN+rVV10"}, "bulk_crystal": {"cell": {"a": 5.874, "b": 3.364, "c": 6.626, "beta": 106.9}, "sites": [["Cr", "1a", 0, 0, 0], ["V", "1e", 0.5, 0.5, 0], ["Se", "2m", 0.2515, 0, 0.7567], ["Se", "2n", 0.2486, 0.5, 0.2435]], "relaxed_in": "r²SCAN+rVV10", "starting_structure": "a calculated one from the Alexandria database"}}, "ground_state": {"method": "r²SCAN+rVV10", "program": "dft", "energy_above_hull_meV_per_atom": 46, "magnetic_order": "antiferromagnetic"}, "notes_on_the_results": {"notes": ["By an estimate from runs of rigid layers, the crystal would gain 0.7 meV/Å² by sliding its layers to another stacking.", "The layer's bands touch or nearly do, so in this method any gap is under 0.05 eV.", "The cell given is the layer's magnetic one, with 2 times the area of its chemical cell.", "The remaining notes are on the crystal's structure and ground state.", "In its magnetic order, a distortion strains the crystal by up to 0.6%, which is averaged out in the structure that is given.", "The ground state's bands, in r²SCAN+rVV10, touch or overlap only slightly, and that functional can close a real gap."]}, "run_times": {"this_property": ["r²SCAN+rVV10 single point, 11 runs (12 atoms, spin-polarised): from 19 s (81 k-points, cell with vacuum) to 79 s (891 k-points) on 16 vCPUs, summing to 10 min.", "r²SCAN+rVV10 relaxation in a fixed cell, 5 runs (12 atoms, 81 k-points, spin-polarised, cell with vacuum): from 31 s to 41 s (both of those: 4 steps) on 16 vCPUs (AMD EPYC), summing to 3.0 min.", "r²SCAN+rVV10 single point with band energies, 3 runs (12 atoms, 81 k-points, spin-polarised, cell with vacuum): from 37 s (bands at 60 k-points) to 79 s (bands at 166 k-points) on 16 vCPUs, summing to 2.6 min.", "Together these used 4.3 vCPU-hours."]}}